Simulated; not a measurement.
{"formula": "AgZnCr4Se8", "space_group": "F-43m", "property": "band gap", "method": {"name": "HSE06, without phonons or spin–orbit coupling", "program": "dft", "known_error": "In our tests HSE06 left no gap in two magnets that are measured to have one of about 1 eV or more."}, "notes": ["The calculation keeps the crystal's symmetry, so it could miss a gap that needs orbitals or charges to order, or atoms to pair.", "The remaining notes are on the crystal's structure and ground state.", "Without a U, r²SCAN can turn an insulating sulfide or selenide with moments into a metal, as r²SCAN did GaV₄S₈ in our tests, though most such metals had no gap in HSE06 either.", "r²SCAN can give a metal moments that are too large, or that the real one lacks, and can choose the wrong order."], "structure": {"cell": {"a": 10.609}, "sites": [["Ag", "4a", 0, 0, 0], ["Zn", "4c", 0.25, 0.25, 0.25], ["Cr", "16e", 0.6259, 0.6259, 0.6259], ["Se", "16e", 0.3844, 0.3844, 0.3844], ["Se", "16e", 0.8618, 0.8618, 0.8618]], "relaxed_in": "r²SCAN", "starting_structure": "a guess, made by putting other elements into another crystal's structure, and relaxing or resizing it with learned potentials"}, "values": {"band_gap_eV": 0.0}, "ground_state": {"method": "r²SCAN", "program": "dft", "energy_above_hull_meV_per_atom": 6, "band_gap_eV": 0.0, "magnetic_order": "ferromagnetic"}, "notes_on_the_results": {"notes": ["It isn't counted as a half-metal in HSE06: the minority spin has a gap of 1.49 eV, but the Fermi level lies at or beyond its lower edge.", "The remaining notes are on the crystal's structure and ground state.", "The ground state's Fermi level lies about 0.3 eV below a gap of about 0.8 eV, with 1 hole between them for every 14 atoms."]}, "run_times": {"this_property": ["HSE06 single point with band energies (14 atoms, 4×4×4 k-mesh, bands at 4 k-points, spin-polarised): 4.8 min on 16 vCPUs (AMD EPYC).", "HSE06 single point with band energies (14 atoms, 4×4×4 k-mesh, bands at 4 k-points, spin-polarised): 3.2 min on 32 vCPUs (AMD EPYC).", "PBEsol+U single point, 6 runs (14 atoms, 2×2×2 k-mesh, spin-polarised): 9 to 15 s each on 4 vCPUs (AMD EPYC), summing to 72 s.", "PBEsol+U search for the lowest filling of the orbitals (14 atoms, 2×2×2 k-mesh, spin-polarised, light settings): 9 s on 4 vCPUs (AMD EPYC).", "Together these used 3.1 vCPU-hours."]}}